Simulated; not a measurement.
{"material": "amorphous Al₀.₈Mg₀.₂O₁.₄ on Ge", "family": "amorphous insulators on silicon, germanium and other cubic channels", "design": {"channel": "Ge", "host": "Al", "guest": "Mg", "share": 0.2, "nitrogen": 0}, "what": "one cell of amorphous Al₀.₈Mg₀.₂O₁.₄", "formula": "Al40Mg10O70", "method": "Quenched from the melt with the learned potential PET-MAD, which also gave the vibrations, and relaxed with its cell in r²SCAN (our DFT code). The gap with vibrations is from one snapshot, so its difference from the gap at rest is noisy. A gap is at Γ. It passes over one filled level for every 20 anions, and up to as many empty ones that are spread over fewer than ten atoms. Our DFT code is version 0.2.0, and VASP is version 6.6.1, in our patched build r10. PET-MAD gives forces in two ways, as the gradient of its energy and by a quicker direct prediction, which needn't agree with it. This cell was quenched with the gradient, and the glasses in the method's own check against measurements with the direct forces. The optical permittivity is from r²SCAN in VASP.", "check_against_measurements": {"summary": "This method failed its check, against internal photoemission from one group on 12 channels and photoemission from seven groups on silicon. Between channels, a change in the insulator's conduction edge over the channel's valence edge was 0.68 eV off (root mean square), where 0.5 was allowed and predicting no change gives 0.70. A change of insulator was 0.69 eV off for electrons, against 0.64, and 0.87 for holes, against 0.92. Without silica, both were about twice as far off as predicting no change. Against internal photoemission, the conduction edges of insulators other than silica lay 0.5 eV too low on silicon, on average, and 0.5 eV too high on germanium. Barriers for holes were 0.7 eV too high on average, and Al₂O₃'s and HfO₂'s on silicon 0.9 to 2.3 eV too high. Nine of the alloy channels weren't compared, SiGe among them. The channel's gap, which the barrier for electrons subtracts, is unchecked, as are the density, the permittivity and the bonds.", "properties": {}}, "caveats": ["By our own rule, a cell is partly crystallised if its cations' strongest Bragg peak is over half a perfect crystal's. Glassy ones have 0.15 to 0.4 of it, and some lie between.", "The hybrid's gaps of these glasses can miss those of real films by about 2 eV either way. Silica's is 9.9 eV against a measured 8.9 (Afanas'ev and Stesmans, 2000)."], "quench_ps": 13.8, "partly_crystallised": false, "density_g_cm3": 2.888, "optical_permittivity_zz": 2.67, "gap_ev": {"r2scan": 4.036, "hse06": 5.091, "dielectric_dependent_pbe0": 7.052, "dielectric_dependent_pbe0_with_vibrations": 6.85}, "cations": {"Al": {"anions_around": 4.275, "median_bond_angstrom": 1.786}, "Mg": {"anions_around": 4.4, "median_bond_angstrom": 2.002}}, "largest_force_left_ev_angstrom": 0.014, "structure_from_learned_potential": {"lattice_angstrom": [[11.197, 0.0, 0.0], [0.0, 11.197, 0.0], [0.0, 0.0, 11.197]], "sites_fractional": [["Mg", 0.1223, 0.5378, 0.4705], ["Al", 0.1551, 0.9586, 0.138], ["Al", 0.1922, 0.7252, 0.6919], ["Al", 0.8708, 0.4249, 0.4512], ["Mg", 0.8262, 0.5495, 0.2263], ["O", 0.331, 0.8067, 0.3927], ["O", 0.0878, 0.4326, 0.9048], ["O", 0.9214, 0.2929, 0.0935], ["O", 0.0932, 0.1079, 0.5637], ["Al", 0.4325, 0.1423, 0.4793], ["O", 0.4558, 0.8972, 0.167], ["Al", 0.1418, 0.529, 0.0149], ["O", 0.3247, 0.6552, 0.6576], ["O", 0.087, 0.5107, 0.1655], ["Al", 0.6815, 0.1677, 0.859], ["Al", 0.079, 0.9383, 0.5559], ["O", 0.5111, 0.6387, 0.0865], ["Al", 0.0648, 0.6791, 0.1799], ["O", 0.0937, 0.262, 0.3273], ["Al", 0.5368, 0.7921, 0.0688], ["O", 0.1528, 0.2991, 0.1037], ["O", 0.6987, 0.1833, 0.4776], ["O", 0.5675, 0.7974, 0.3775], ["O", 0.6844, 0.2535, 0.2434], ["O", 0.0049, 0.0043, 0.1384], ["O", 0.7578, 0.6477, 0.9438], ["Al", 0.2118, 0.2232, 0.2313], ["O", 0.7358, 0.4633, 0.1148], ["Al", 0.417, 0.6144, 0.9636], ["O", 0.0919, 0.939, 0.4015], ["O", 0.1434, 0.4366, 0.6281], ["O", 0.459, 0.0452, 0.3556], ["Al", 0.8867, 0.3009, 0.6893], ["O", 0.5305, 0.5944, 0.5499], ["O", 0.7474, 0.2338, 0.7232], ["O", 0.263, 0.9671, 0.0204], ["O", 0.9133, 0.4175, 0.303], ["O", 0.2982, 0.5086, 0.0054], ["Al", 0.4538, 0.5627, 0.6874], ["Al", 0.3633, 0.1516, 0.8494], ["O", 0.2893, 0.4662, 0.4421], ["Mg", 0.0401, 0.7656, 0.8879], ["Mg", 0.8771, 0.6177, 0.6641], ["Al", 0.309, 0.8807, 0.8948], ["Al", 0.7656, 0.311, 0.1169], ["Mg", 0.9583, 0.957, 0.295], ["Al", 0.4489, 0.8871, 0.3279], ["Al", 0.7732, 0.0574, 0.422], ["Al", 0.9251, 0.0024, 0.0013], ["O", 0.5213, 0.1102, 0.606], ["O", 0.7701, 0.827, 0.7688], ["O", 0.9392, 0.5536, 0.5058], ["O", 0.513, 0.8362, 0.6575], ["Al", 0.0579, 0.0913, 0.7712], ["O", 0.3039, 0.2407, 0.5314], ["O", 0.4901, 0.2803, 0.4121], ["Al", 0.4033, 0.4027, 0.3536], ["Al", 0.811, 0.744, 0.0536], ["O", 0.4807, 0.3841, 0.0648], ["O", 0.7535, 0.6369, 0.3672], ["O", 0.8594, 0.8316, 0.3493], ["O", 0.9923, 0.2316, 0.7745], ["Al", 0.625, 0.5615, 0.4327], ["Al", 0.9044, 0.7007, 0.4268], ["O", 0.6854, 0.2657, 0.9852], ["Al", 0.3224, 0.3603, 0.0704], ["Al", 0.2403, 0.1283, 0.6121], ["O", 0.99, 0.96, 0.6916], ["O", 0.5102, 0.6055, 0.8327], ["O", 0.5324, 0.4902, 0.3204], ["O", 0.689, 0.7943, 0.1465], ["Mg", 0.591, 0.0996, 0.2413], ["O", 0.3849, 0.7679, 0.9641], ["Mg", 0.573, 0.4981, 0.1503], ["O", 0.0397, 0.0715, 0.9235], ["Al", 0.6559, 0.7022, 0.8217], ["Al", 0.3777, 0.0289, 0.1162], ["O", 0.7185, 0.593, 0.7259], ["Mg", 0.0421, 0.2614, 0.9584], ["Mg", 0.4434, 0.7469, 0.5287], ["O", 0.0602, 0.64, 0.7485], ["O", 0.3354, 0.2272, 0.9824], ["Al", 0.0232, 0.3626, 0.1996], ["O", 0.7715, 0.9987, 0.5691], ["Al", 0.1741, 0.8052, 0.3798], ["Al", 0.0638, 0.4782, 0.7574], ["O", 0.5174, 0.2039, 0.8527], ["Al", 0.461, 0.9761, 0.6764], ["O", 0.5031, 0.1184, 0.0955], ["Al", 0.7064, 0.823, 0.3042], ["O", 0.1507, 0.798, 0.5595], ["O", 0.2202, 0.1446, 0.7654], ["O", 0.904, 0.4485, 0.7441], ["O", 0.1064, 0.6793, 0.0194], ["Al", 0.6444, 0.3014, 0.3895], ["O", 0.1492, 0.8186, 0.2113], ["O", 0.9279, 0.3004, 0.5334], ["Al", 0.5183, 0.2482, 0.0046], ["O", 0.332, 0.0119, 0.5754], ["O", 0.9042, 0.8484, 0.9741], ["O", 0.9086, 0.6826, 0.1602], ["O", 0.7139, 0.4249, 0.4596], ["Al", 0.6761, 0.1184, 0.6279], ["O", 0.2504, 0.0728, 0.2102], ["O", 0.897, 0.7676, 0.5703], ["Al", 0.0148, 0.194, 0.4487], ["O", 0.3299, 0.3279, 0.2338], ["O", 0.3989, 0.4182, 0.6884], ["Al", 0.7081, 0.9317, 0.8667], ["O", 0.3936, 0.9965, 0.8232], ["O", 0.7051, 0.9879, 0.3022], ["O", 0.0686, 0.6757, 0.3597], ["Al", 0.2905, 0.3934, 0.5851], ["O", 0.6096, 0.8303, 0.9292], ["Mg", 0.7666, 0.4963, 0.8644], ["Al", 0.8458, 0.8881, 0.6496], ["O", 0.188, 0.8316, 0.8097], ["O", 0.7815, 0.0505, 0.9458], ["O", 0.6484, 0.0369, 0.7688], ["O", 0.9147, 0.0999, 0.3818]]}, "structure_after_r2scan": {"lattice_angstrom": [[10.996, -0.277, 0.129], [-0.277, 11.492, -0.067], [0.129, -0.067, 11.122]], "sites_fractional": [["Mg", 0.1365, 0.5545, 0.4842], ["Al", 0.1483, 0.9667, 0.1363], ["Al", 0.2007, 0.7084, 0.6966], ["Al", 0.8743, 0.4315, 0.4541], ["Mg", 0.8434, 0.5424, 0.2177], ["O", 0.3302, 0.8064, 0.3849], ["O", 0.0868, 0.4321, 0.9063], ["O", 0.9246, 0.29, 0.0938], ["O", 0.0771, 0.1438, 0.5801], ["Al", 0.4461, 0.1596, 0.4677], ["O", 0.4622, 0.905, 0.1685], ["Al", 0.1408, 0.5284, 0.0168], ["O", 0.3224, 0.6286, 0.6562], ["O", 0.0751, 0.5131, 0.1645], ["Al", 0.6777, 0.1614, 0.858], ["Al", 0.1185, 0.9145, 0.5785], ["O", 0.5122, 0.6432, 0.0866], ["Al", 0.066, 0.6848, 0.1777], ["O", 0.0926, 0.2681, 0.3286], ["Al", 0.5358, 0.7951, 0.0713], ["O", 0.1559, 0.3069, 0.1051], ["O", 0.6783, 0.1689, 0.4762], ["O", 0.5691, 0.8065, 0.3774], ["O", 0.6936, 0.2525, 0.2423], ["O", 0.9983, 0.0083, 0.142], ["O", 0.7641, 0.653, 0.9498], ["Al", 0.2119, 0.2292, 0.2301], ["O", 0.7476, 0.4607, 0.0972], ["Al", 0.4161, 0.6209, 0.9643], ["O", 0.0961, 0.9307, 0.4249], ["O", 0.1453, 0.4306, 0.6294], ["O", 0.4573, 0.0499, 0.3548], ["Al", 0.8762, 0.299, 0.6913], ["O", 0.5424, 0.5995, 0.5482], ["O", 0.7359, 0.2221, 0.7159], ["O", 0.2655, 0.9637, 0.0265], ["O", 0.908, 0.4111, 0.3034], ["O", 0.2998, 0.5105, 0.0082], ["Al", 0.4613, 0.5578, 0.6848], ["Al", 0.358, 0.1537, 0.849], ["O", 0.2968, 0.4654, 0.441], ["Mg", 0.0424, 0.7569, 0.8907], ["Mg", 0.8845, 0.6154, 0.6661], ["Al", 0.3098, 0.8776, 0.9004], ["Al", 0.7693, 0.3107, 0.111], ["Mg", 0.9693, 0.9585, 0.3102], ["Al", 0.4529, 0.8938, 0.3306], ["Al", 0.7723, 0.0565, 0.4256], ["Al", 0.9275, 0.0034, 0.9982], ["O", 0.4916, 0.0956, 0.6032], ["O", 0.7671, 0.8299, 0.7634], ["O", 0.9505, 0.5553, 0.5093], ["O", 0.4669, 0.8397, 0.6425], ["Al", 0.0503, 0.1039, 0.7603], ["O", 0.311, 0.2358, 0.52], ["O", 0.4993, 0.2921, 0.4037], ["Al", 0.4115, 0.4079, 0.3476], ["Al", 0.8158, 0.7523, 0.0572], ["O", 0.4887, 0.3896, 0.0548], ["O", 0.7695, 0.6194, 0.3674], ["O", 0.8571, 0.8321, 0.3537], ["O", 0.9753, 0.2332, 0.7832], ["Al", 0.6355, 0.5514, 0.4325], ["Al", 0.9052, 0.7007, 0.425], ["O", 0.6869, 0.2577, 0.9844], ["Al", 0.3253, 0.3656, 0.0666], ["Al", 0.2288, 0.1402, 0.6087], ["O", 0.0011, 0.9576, 0.6871], ["O", 0.5094, 0.6116, 0.8309], ["O", 0.5402, 0.5002, 0.3128], ["O", 0.6912, 0.8023, 0.1462], ["Mg", 0.6015, 0.099, 0.2311], ["O", 0.385, 0.7704, 0.971], ["Mg", 0.5827, 0.5072, 0.1393], ["O", 0.0436, 0.0772, 0.9173], ["Al", 0.6668, 0.6985, 0.8295], ["Al", 0.378, 0.0297, 0.1251], ["O", 0.7249, 0.5889, 0.7363], ["Mg", 0.0427, 0.2619, 0.9567], ["Mg", 0.4466, 0.7356, 0.5128], ["O", 0.0603, 0.6291, 0.7536], ["O", 0.3362, 0.232, 0.9832], ["Al", 0.024, 0.3617, 0.2022], ["O", 0.7655, 0.995, 0.5709], ["Al", 0.1718, 0.8058, 0.3755], ["Al", 0.0609, 0.4709, 0.7587], ["O", 0.5163, 0.201, 0.8507], ["Al", 0.412, 0.9691, 0.668], ["O", 0.5012, 0.1247, 0.0966], ["Al", 0.7083, 0.8372, 0.3007], ["O", 0.1562, 0.7658, 0.5595], ["O", 0.222, 0.1653, 0.7633], ["O", 0.8983, 0.4427, 0.749], ["O", 0.1154, 0.677, 0.0201], ["Al", 0.6578, 0.2949, 0.3902], ["O", 0.1402, 0.8321, 0.2121], ["O", 0.9158, 0.3065, 0.5334], ["Al", 0.5153, 0.2505, 0.0023], ["O", 0.2632, 0.9932, 0.6011], ["O", 0.9164, 0.8505, 0.9741], ["O", 0.909, 0.6877, 0.1587], ["O", 0.7133, 0.4191, 0.4664], ["Al", 0.6563, 0.1028, 0.6304], ["O", 0.2452, 0.081, 0.2104], ["O", 0.8956, 0.7619, 0.5712], ["Al", 0.0098, 0.2057, 0.4558], ["O", 0.3366, 0.3319, 0.2302], ["O", 0.4124, 0.4121, 0.6766], ["Al", 0.7022, 0.9312, 0.8604], ["O", 0.3772, 0.0002, 0.8227], ["O", 0.7086, 0.9931, 0.2988], ["O", 0.0682, 0.6775, 0.3514], ["Al", 0.2936, 0.3917, 0.5819], ["O", 0.6123, 0.8246, 0.9302], ["Mg", 0.7734, 0.4989, 0.8803], ["Al", 0.8519, 0.8878, 0.6415], ["O", 0.1952, 0.8181, 0.8087], ["O", 0.782, 0.044, 0.943], ["O", 0.636, 0.0312, 0.7722], ["O", 0.9178, 0.1008, 0.3875]]}, "run_times": ["r²SCAN and HSE06 on the channel's crystal in our DFT code (8 atoms): 44 s on 16 vCPUs (Intel Xeon).", "melt and quench of the insulator on the channel with PET-MAD, 10 runs (260 atoms): 625 to 1,702 s each on 16 vCPUs (AMD EPYC, Intel Xeon).", "r²SCAN relaxation of the stack in our DFT code, 10 runs (260 atoms): 230 to 518 s each on 16 vCPUs (AMD EPYC, Intel Xeon).", "melt, quench and vibrations of the glass with PET-MAD, on its energy's gradient, 6 runs (120 atoms): 5,809 to 6,019 s each on 4 vCPUs (AMD EPYC).", "r²SCAN relaxation of the glass in our DFT code, 6 runs (120 atoms): 62 to 354 s each on 16 vCPUs (AMD EPYC, Intel Xeon).", "levels of the glass in our DFT code, once with HSE06 and twice with dielectric-dependent PBE0, 6 runs (120 atoms): 157 to 385 s each on 16 vCPUs (AMD EPYC, Intel Xeon)."]}